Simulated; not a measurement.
{"formula": "CdMnIn4Se8", "space_group": "P-4", "property": "effective masses", "method": {"name": "r²SCAN+rVV10 without spin–orbit coupling or phonons, as the bare bands' conductivity masses, averaged over each edge's carriers at 300 K", "program": "The DFT code and BoltzTraP2 26.3.1", "known_error": "We have no test on magnets, whose masses depend strongly on the functional."}, "notes": ["A carrier's mass is the harmonic mean over directions.", "The distance to the next band is the least at one k-point, among the states within 0.1 eV of the edge.", "The masses are averaged over magnetic domains.", "Spin–orbit coupling on its heavy atoms can change the masses markedly.", "The moments are held in their order, which a real crystal may have lost at 300 K. Another order, even of nearly the same energy, can halve or double a heavy mass.", "The remaining notes are on the crystal's structure and ground state.", "Without a U, the gap in r²SCAN+rVV10 of a compound with moments on an open d shell can be several times too narrow.", "r²SCAN+rVV10 can choose the wrong magnetic order, or give one to a crystal that really has none."], "structure": {"cell": {"a": 5.836, "c": 11.555}, "sites": [["Cd", "1a", 0, 0, 0], ["Mn", "1d", 0.5, 0.5, 0.5], ["In", "1b", 0, 0, 0.5], ["In", "1c", 0.5, 0.5, 0], ["In", "2g", 0, 0.5, 0.2515], ["Se", "4h", 0.2305, 0.2766, 0.8611], ["Se", "4h", 0.2339, 0.7259, 0.6321]], "relaxed_in": "r²SCAN+rVV10", "starting_structure": "a calculated one, made by putting other elements into a structure from the Materials Project or the Crystallography Open Database and relaxing it with the learned potential PET-OMat"}, "values": {"electron_mass_mₑ": 0.18, "electron_masses_by_direction_mₑ": {"in the ab plane": 0.17, "along c": 0.2}, "electron_density_of_states_mass_mₑ": 0.17, "effective_density_of_conduction_states_at_300_K_per_cm3": 1.8e+18, "distance_to_the_next_conduction_band_of_its_spin_eV": 0.81, "hole_mass_mₑ": 2.1, "hole_masses_by_direction_mₑ": {"in the ab plane": 2.0, "along c": 2.1}, "hole_density_of_states_mass_mₑ": 3.0, "effective_density_of_valence_states_at_300_K_per_cm3": 1.3e+20, "distance_to_the_next_valence_band_of_its_spin_eV": 0.0}, "ground_state": {"method": "r²SCAN+rVV10", "program": "dft", "energy_above_hull_meV_per_atom": 2, "magnetic_order": "antiferromagnetic"}, "notes_on_the_results": {"notes": ["The magnetic cell is twice as large as the crystal's primitive cell. That folds the bands, so the next band can be the same one, brought from another wavevector."]}, "run_times": {"this_property": ["r²SCAN+rVV10 single point with band energies, 6 runs (28 atoms, 64 k-points, spin-polarised): from 2.8 min (bands at 26 k-points) to 15 min (bands at 320 k-points) on 16 vCPUs (Intel Xeon), summing to 59 min.", "BoltzTraP2, band interpolation and Boltzmann transport (28 atoms, 12 bands, 686 irreducible k-points): 16 s on 4 vCPUs (AMD EPYC).", "Together these used 16 vCPU-hours."]}}